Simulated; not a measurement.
{"formula": "AlPS4", "space_group": "P2_1/c", "property": "one free layer's structure and bands, and the energy to peel it off the crystal", "method": {"name": "r²SCAN+rVV10, with HSE06 for the gap that is marked so", "program": "dft", "known_error": "In our tests its exfoliation energies lay within the wide scatter of measurements for three crystals and 35% under the one measurement for a fourth, the gaps of 11 monolayers were on average a fifth narrower than tunnelling spectra give on a substrate (which itself narrows them), and the ionisation energies of three dichalcogenides were within 0.15 eV of the usual values on a substrate, so that with the narrow gaps their affinities came out 0.4 to 0.6 eV too large, while wide-gap BN's ionisation energy was 1.5 eV too small. Those tests were all without HSE06."}, "notes": ["The layer's values leave out spin–orbit coupling.", "The shortest contact between the crystal's layers is S–S.", "The layer was relaxed with about 14 Å of vacuum between its images, keeping its symmetry, and wasn't tested for distortions or unstable vibrations. Its cell is converged to about 0.3% by its stress, with any steps made between relaxations in fixed cells.", "The space group and the ground state are the bulk crystal's, as are the sizes of the errors in the later notes, though their warnings about the method hold for the layer too.", "The remaining notes are on the crystal's structure and ground state.", "The gap in r²SCAN+rVV10 is typically 20 to 30% too narrow, by our tests."], "caution": "Some of these results are doubtful; see the notes after them.", "structure": {"free_layer": {"layer_group_in_its_standard_setting": "p2_1/b11", "cell": {"a": 7.727, "b": 11.914, "gamma": 90.0}, "columns": ["element", "x", "y", "height_Å"], "atoms": [["Al", 0.5383, 0.329, -0.707], ["Al", 0.9617, 0.829, -0.707], ["Al", 0.0383, 0.171, 0.707], ["Al", 0.4617, 0.671, 0.707], ["P", 0.7375, 0.5867, -0.872], ["P", 0.7625, 0.0867, -0.872], ["P", 0.2375, 0.9133, 0.872], ["P", 0.2625, 0.4133, 0.872], ["S", 0.5456, 0.1584, -1.69], ["S", 0.9544, 0.6584, -1.69], ["S", 0.7315, 0.9239, -1.517], ["S", 0.7685, 0.4239, -1.517], ["S", 0.5116, 0.6601, -1.514], ["S", 0.9884, 0.1601, -1.514], ["S", 0.2301, 0.8958, -1.173], ["S", 0.2699, 0.3958, -1.173], ["S", 0.7301, 0.6042, 1.173], ["S", 0.7699, 0.1042, 1.173], ["S", 0.0116, 0.8399, 1.514], ["S", 0.4884, 0.3399, 1.514], ["S", 0.2315, 0.5761, 1.517], ["S", 0.2685, 0.0761, 1.517], ["S", 0.0456, 0.3416, 1.69], ["S", 0.4544, 0.8416, 1.69]], "relaxed_in": "r²SCAN+rVV10"}, "bulk_crystal": {"cell": {"a": 8.266, "b": 7.828, "c": 11.798, "beta": 133.36}, "sites": [["Al", "4e", 0.12, 0.032, 0.3854], ["P", "4e", 0.1389, 0.24, 0.6504], ["S", "4e", 0.2009, 0.7321, 0.9916], ["S", "4e", 0.2423, 0.2319, 0.0352], ["S", "4e", 0.2498, 0.0187, 0.7778], ["S", "4e", 0.2755, 0.0424, 0.2855]], "relaxed_in": "r²SCAN+rVV10", "starting_structure": "a guess, made by putting other elements into another crystal's structure, and relaxing or resizing it with learned potentials"}}, "values": {"exfoliation_energy_meV_per_Å2": 14.5, "exfoliation_energy_meV_per_atom": 56, "layer_band_gap_eV": 2.82, "layer_gap_is_direct": true, "layer_valence_top_at": "Γ", "layer_conduction_bottom_at": "Γ", "layer_band_gap_hse06_eV": 3.54, "layer_ionisation_energy_eV": 6.38, "layer_electron_affinity_eV": 3.56, "layer_magnetic_order": "none", "layer_thickness_between_outermost_nuclei_Å": 3.38, "layer_strain_when_freed_percent": {"least": -1.3, "greatest": 1.0}, "layer_spacing_in_the_crystal_Å": 6.01, "shortest_contact_between_layers_Å": 3.5}, "ground_state": {"method": "r²SCAN+rVV10", "program": "dft", "energy_above_hull_meV_per_atom": 0, "magnetic_order": "none"}, "notes_on_the_results": {"notes": ["Where the edges lie is less sure than the gap, since other valleys may come close.", "In HSE06, by the DFT code, at the same positions and without spin–orbit coupling, the layer's gap is 3.54 eV, direct or nearly so. The crystal's gap in HSE06 is 3.43 eV."]}, "run_times": {"this_property": ["r²SCAN+rVV10 single point, 10 runs (24 atoms, 30 k-points): 4 to 9 s each on 16 vCPUs, summing to 58 s.", "r²SCAN+rVV10 single point, 2 runs (24 atoms, 6 k-points, cell with vacuum): 16 s each on 4 vCPUs (AMD EPYC).", "r²SCAN+rVV10 relaxation in a fixed cell, 4 runs (24 atoms, 6 k-points, cell with vacuum): from 10 s (5 steps) to 16 s (6 steps) on 16 vCPUs, summing to 54 s.", "r²SCAN+rVV10 single point with band energies, 2 runs (24 atoms, 6 k-points, cell with vacuum): 14 s (bands at 12 k-points) and 30 s (bands at 32 k-points) on 16 vCPUs.", "HSE06 single point with band energies, 2 runs (24 atoms): 35 s (4 k-points, bands at 1 k-point, cell with vacuum) and 35 s (3×3×3 k-mesh, bands at 3 k-points) on 32 vCPUs (AMD EPYC).", "Together these used 81 vCPU-minutes."]}}